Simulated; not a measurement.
{"formula": "C10H16ClNO4", "space_group": "P2_1/m", "property": "band gap under pressure", "method": {"name": "r²SCAN+rVV10, from cells of slightly less and more volume with the shape and atoms relaxed, at 0 K", "program": "dft", "known_error": "In our tests of r²SCAN on nine mostly stiff crystals without moments, the gap's dE/d ln V was on average 1.0 eV from the measured one and its dE/dP 7 meV per GPa, though a soft crystal's error per GPa can be many times that."}, "notes": ["Its molecules, chains or layers are only weakly bound to one another, so the modulus, and any slope per GPa, is rough.", "The remaining notes are on the crystal's structure and ground state.", "In a crystal of molecules, the gap in r²SCAN+rVV10 was typically 35 to 45% narrower than by G₀W₀ in our tests."], "caution": "Some of these results are doubtful; see the notes after them.", "values": {"gap_slope_with_pressure_meV_per_GPa": -201, "gap_slope_with_log_volume_eV": 2.43, "least_direct_gap_slope_with_log_volume_eV": 1.96, "hydrostatic_bulk_modulus_GPa": 12.1}, "structure": {"cell": {"a": 4.697, "b": 7.767, "c": 15.53, "beta": 97.54}, "sites": [["C", "2e", 0.0254, 0.25, 0.4696], ["C", "2e", 0.1612, 0.25, 0.3858], ["C", "2e", 0.1273, 0.25, 0.6357], ["C", "2e", 0.2517, 0.25, 0.5493], ["C", "2e", 0.3637, 0.25, 0.7107], ["C", "2e", 0.833, 0.25, 0.8396], ["C", "4f", 0.2818, 0.594, 0.1912], ["C", "4f", 0.5172, 0.5956, 0.2556], ["H", "2e", 0.0095, 0.25, 0.9689], ["H", "2e", 1.0021, 0.25, 0.3279], ["H", "4f", -0.0094, 0.1366, 0.6389], ["H", "4f", 0.1143, 0.6373, 0.5283], ["H", "4f", 0.2011, 0.1408, 0.9071], ["H", "4f", 0.1907, 0.0264, 0.1655], ["H", "4f", 0.2974, 0.1366, 0.3825], ["H", "4f", 0.392, 0.1374, 0.5471], ["H", "4f", 0.3901, 0.5259, 0.7204], ["O", "2e", 0.3577, 0.25, 0.0815], ["O", "2e", 0.7885, 0.25, 0.1792], ["O", "4f", 0.2363, 0.5987, 0.9544], ["N", "2e", 0.0779, 0.25, 0.9086], ["Cl", "2e", 0.6666, 0.25, 0.0892]], "relaxed_in": "r²SCAN+rVV10", "starting_structure": "a measured one from the Crystallography Open Database"}, "ground_state": {"method": "r²SCAN+rVV10", "program": "dft", "energy_above_hull_meV_per_atom": 406, "band_gap_eV": 4.39, "magnetic_order": "none"}, "notes_on_the_results": {"notes": ["With 2% less and more volume (steps of 0.02 in ln V), and the shape and atoms relaxed, the pressure changes by +0.26 and −0.22 GPa, which is a bulk modulus of 12.1 GPa. Each 1% of volume changes a by 0.51%, b by 0.30% and c by 0.20%, and the angles too.", "The r²SCAN+rVV10 gap changes by −50 meV when squeezed and by +47 meV when stretched, so dE/d ln V is 2.43 eV and dE/dP is −200.9 meV per GPa.", "The least direct gap changes by −40 meV when squeezed and by +38 meV when stretched, so its dE/d ln V is 1.96 eV and its dE/dP is −162.3 meV per GPa.", "Its elastic constants didn't settle whether the structure is mechanically stable, and these results are for it with its symmetry kept.", "The remaining notes are on the crystal's structure and ground state.", "Its volume ends 6% smaller than in the measured structure from which it began. The calculation leaves out thermal and zero-point expansion."]}, "run_times": {"this_property": ["r²SCAN+rVV10 relaxation in a fixed cell, 9 runs (64 atoms, 72 k-points): from 24 s (2 steps) to 1.9 min (9 steps) on 16 vCPUs (Intel Xeon), summing to 9.8 min.", "r²SCAN+rVV10 single point with band energies, 3 runs (64 atoms): from 22 s (20 k-points, bands at 42 k-points) to 24 s (16 k-points, bands at 46 k-points) on 16 vCPUs (Intel Xeon), summing to 69 s.", "Together these used 2.9 vCPU-hours."]}}